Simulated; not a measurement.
{"formula": "Sr3Mg3In8", "space_group": "Immm", "property": "optical response and colour of a metal", "method": {"name": "r²SCAN", "program": "dft", "known_error": "In our tests on 21 metals, its reflectance near 633 nm missed the measured one by 4 percentage points in the median, but by 19 to 28 in copper, TiN and AuAl₂, and in an earlier test by 38 in VN."}, "notes": ["The spectrum is that of independent particles, without local fields or spin–orbit coupling. The free electrons' damping isn't calculated, but taken as 0.1 eV. The transitions between bands are smeared by 0.1 eV, and their lifetimes, which would smooth peaks and dips, are left out.", "A reflectance is a flat surface's at normal incidence, and the colour is that of its mirror reflection in daylight. They and ε are means over polarisations. The film is free-standing and has that mean ε, and the sunlight is AM1.5G. The sphere is far smaller than the wavelength, and a value for a range is a mean over photon energy.", "The lowest plasmon is taken as the first energy at which ε₁ rises through zero with an ε₂ under 2, or under 5 if that zero is sharp. The strongest peak of energy loss can lie far higher. Over 8 eV ε₁ often grazes zero, so the plasmon can be many eV wide, and another zero could have counted. Its energy hasn't been tested against measurement."], "structure": {"cell": {"a": 4.864, "b": 10.903, "c": 14.477}, "sites": [["Sr", "2a", 0, 0, 0], ["Sr", "4i", 0, 0, 0.2967], ["Mg", "2d", 0.5, 0, 0.5], ["Mg", "4h", 0, 0.1882, 0.5], ["In", "8l", 0, 0.2864, 0.1401], ["In", "8l", 0, 0.3657, 0.3429]], "relaxed_in": "r²SCAN", "starting_structure": "a calculated one from the Alexandria database"}, "values": {"unscreened_plasma_energy_of_free_electrons_eV": 3.64, "least_unscreened_plasma_energy_over_polarisations_eV": 2.91, "polarisation_of_plasmon_and_onset": "along c", "lowest_plasmon_eV": 11.09, "interband_onset_eV": null, "reflectance_percent": {"450 nm": 67, "550 nm": 66, "633 nm": 63, "650 nm": 62}, "permittivity_at_633_nm": {"ε1": -4.5, "ε2": 30}, "interband_ε2": {"0.5 eV": 49, "0.75 eV": 34, "1 eV": 33, "1.25 eV": 38, "1.5 eV": 31, "2 eV": 29, "3 eV": 12, "5 eV": 3.4}, "plasmonic_quality_−ε1/ε2_at_633_nm": 0.15, "colour_CIELAB": {"L*": 85, "a*": -1, "b*": -2, "C*": 2}, "sunlight_absorbed_by_an_opaque_piece_percent": 36, "daylight_through_a_10_nm_film_percent": 16, "width_of_hyperbolic_range_eV": 0.0, "absorption_of_a_small_sphere_in_water_um2_per_um3": {"400 to 700 nm": 12, "700 to 1350 nm": 4.3}, "mean_interband_ε2_from_800_to_2500_nm": 35}, "ground_state": {"method": "r²SCAN", "program": "dft", "energy_above_hull_meV_per_atom": 13, "magnetic_order": "none"}, "notes_on_the_results": {"notes": ["The free electrons' plasma energy is 3.64 eV (3.7 along a, 2.9 along b and 4.2 along c). The plasmon is given for light polarised along c, where the crystal conducts best. That polarisation's ε₁ first rises through zero at 0.99 eV, but with an ε₂ of 24 that is too damped to count as a plasmon. The lowest zero that is sharp, or has little loss, is the plasmon at 11.09 eV.", "For light polarised along c, the ε₂ of the transitions between bands is already over 1 at 0.3 eV, the lowest energy that is looked at, so no onset is given. A clear window, in which it stays under 1 just above the plasmon, is looked for only where the plasmon lies under 5 eV.", "At 633 nm, depending on the polarisation, it reflects 61% along a, 60% along b and 67% along c, a contrast of 6 points by the unrounded values.", "The absorption of a small sphere of it in water has no strong, clear peak between 0.5 and 5 eV, but rises to 143 μm² per μm³ by 5 eV. The sphere's plasmon needs ε₁ near −3.5 and a small ε₂.", "From 1.16 eV to 1.92 eV, ε₁ is negative for one polarisation and positive for another, and that is the widest of several such stretches. But to count as hyperbolic it has to be larger in size than ε₂ in both, and no such range is 0.05 eV wide. Within that stretch it comes nearest at 1.32 eV, where ε is 6.8 + 29i along a, −8.5 + 37i along b and −0.18 + 46i along c."]}, "run_times": {"this_property": ["r²SCAN single point with independent-particle optics (14 atoms, 160 k-points, 80-point k-mesh for the optics, 204 bands, k·p interpolation between the k-points): 2.9 min on 4 vCPUs (AMD EPYC)."]}}